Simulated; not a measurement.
{"formula": "TlMnBr3", "space_group": "Pnma", "property": "electric field gradients and quadrupole couplings", "method": {"name": "r²SCAN+U+rVV10 (U = 1.7 eV on Mn)", "program": "dft", "known_error": "In our tests on 74 crystals, none a known magnet or with a U, 83 quadrupole couplings lay typically 10% from the measured ones, but small ones can be far off, and in four salts with nearly degenerate d orbitals Fe's Mössbauer splittings were mostly 1.6 to 3 times too large."}, "notes": ["The gradients are for atoms at rest. Vzz is the tensor's principal value of largest size. A coupling is the size of eQVzz/h, for the isotope's tabulated quadrupole moment Q (Stone, IAEA, INDC(NDS)-0833, 2021). A site's number counts its element's sites in the structure's order.", "Spin–orbit coupling is left out, which can move the gradients at and beside Tl. In our tests it moved some heavy elements' by next to nothing, and Bi's in Bi₂Se₃ by over half.", "We haven't compared a gradient at Tl with measurement, so the known error doesn't cover it.", "The gradients are those of the magnetic state, whose order, uneven filling of the orbitals or slight distortion can give a site a gradient or an asymmetry that the structure's symmetry forbids. Where it makes a site's atoms differ, the largest is given. An NQR line leaves out the hyperfine field of that order, which would split it.", "The remaining notes are on the crystal's structure and ground state.", "In our tests on five chlorides and bromides, the gap in r²SCAN with a U was up to 1.5 eV too narrow.", "With spin–orbit coupling a gap in r²SCAN+U+rVV10 is usually too narrow, so it needn't be nearer the real one than the gap without.", "r²SCAN+U+rVV10 can choose the wrong magnetic order, or give one to a crystal that really has none."], "caution": "Some of these results are doubtful; see the notes after them.", "structure": {"cell": {"a": 9.318, "b": 3.995, "c": 15.209}, "sites": [["Tl", "4c", 0.0609, 0.25, 0.1751], ["Mn", "4c", 0.3372, 0.25, 0.9437], ["Br", "4c", 0.2182, 0.25, 0.7892], ["Br", "4c", 0.3296, 0.25, 0.5041], ["Br", "4c", 0.4752, 0.25, 0.103]], "relaxed_in": "r²SCAN+U+rVV10 (U = 1.7 eV on Mn)", "starting_structure": "a calculated one from the Open Quantum Materials Database"}, "values": {"sites": {"Tl": {"Vzz_1e21_V_per_m2": -3.87, "asymmetry": 0.05}, "Mn": {"Vzz_1e21_V_per_m2": -1.34, "asymmetry": 0.92, "isotope": "55Mn", "quadrupole_coupling_size_MHz": 10.7, "highest_NQR_line_MHz": 2.87}, "Br1": {"Vzz_1e21_V_per_m2": -9.38, "asymmetry": 0.56, "Vzz_axis": "along b", "isotope": "79Br", "quadrupole_coupling_size_MHz": 70.0, "highest_NQR_line_MHz": 36.8}, "Br2": {"Vzz_1e21_V_per_m2": -12.3, "asymmetry": 0.47, "Vzz_axis": "at 81° to its shortest bond (to Mn)", "isotope": "79Br", "quadrupole_coupling_size_MHz": 91.7, "highest_NQR_line_MHz": 47.5}, "Br3": {"Vzz_1e21_V_per_m2": -3.8, "asymmetry": 0.14, "Vzz_axis": "at 49° to its shortest bond (to Mn)", "isotope": "79Br", "quadrupole_coupling_size_MHz": 28.4, "highest_NQR_line_MHz": 14.2}}}, "ground_state": {"method": "r²SCAN+U+rVV10", "program": "dft", "energy_above_hull_meV_per_atom": 0, "magnetic_order": "antiferromagnetic"}, "notes_on_the_results": {"notes": ["By Löwdin's projections, Br1's p orbital along the axis of Vzz holds 1.85 electrons, and the two across it 1.80 each on average; Br2's p orbital along the axis of Vzz holds 1.89 electrons, and the two across it 1.82 each on average; Br3's p orbital along the axis of Vzz holds 1.87 electrons, and the two across it 1.85 each on average. These counts move charge from anions to cations, so they compare only between sites with like neighbours, and to about 0.03 electron. In our tests an imbalance of under 0.2 electron followed the gradient poorly.", "Where the asymmetry is near 1, Vzz's sign and axis say little."]}, "run_times": {"this_property": ["r²SCAN+U+rVV10 single point with electric field gradients (20 atoms, 72 k-points, spin-polarised): 64 s on 16 vCPUs (Intel Xeon).", "r²SCAN+U+rVV10 single point (20 atoms, 72 k-points, spin-polarised): 64 s on 16 vCPUs (Intel Xeon).", "Together these used 34 vCPU-minutes."]}}